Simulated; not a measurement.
{"material": "amorphous Hf₇₂Si₂₈ oxide", "family": "amorphous high-κ oxides", "design": {"base": "Hf", "second": "Si", "second_percent": 28, "third": null, "third_percent": 0, "fourth": null, "fourth_percent": 0, "nitrogen": 0}, "nominal_atomic_percent": {"Hf": 24.0, "O": 66.67, "Si": 9.33}, "method": "One cell of this glass, which learned potentials quenched from the melt and DFT then relaxed. One cell's values scatter about the glass's. Springs kept the hot anions from pairing. So fast a quench leaves more disorder than a real glass has, and the composition may really crystallise or unmix. VASP then calculated the cells in r²SCAN+rVV10 at one k-point, without spin. A cell counts as relaxed if no force is over 0.15 eV/Å. A learned potential proposes how the ions follow a strain or a field, and directions in which it slides are pinned. That can leave one cell's modulus a fifth too high. The moduli are Voigt's averages, an upper bound. Neighbours are counted within 1.32 times the cation's usual distance to its three nearest anions, and their means are over the cations. The mean bond length averages each kind of bond's median. The formation energy is from the elements' crystals and molecules, whose runs had their own cutoff and k-meshes, with no correction. The electrons' responses are plain r²SCAN's. The spectrum is of independent electrons on a finer mesh, with the empty bands raised by HSE06's shift. Tauc's line is fitted where α is 30,000 to 200,000 per cm, and no gap is given where it ends well below the cells' lowest transitions. The index is at 633 nm, from ε∞ in a finite field, with that spectrum's dispersion.", "check_against_measurements": {"summary": "Against measurements on dense films and bulk glasses of oxides and oxynitrides, this method's mean error, and its root-mean-square error in a change, were: density 1% low and 5% (45 cases); Young's modulus 18% low and 21% (29 cases); index 1% high and 3% (34 cases); dielectric constant κ 3% low and 37% (76 cases); Tauc gap 13% low and 23% (31 cases, and 1 with no value). Over amorphous materials of all sorts, they were 1% high and 2% for 50 bond lengths, and 1% high and 13% for 53 coordination numbers. No formation energy or thermal conductivity was compared.", "properties": {"density": {"bar": "met", "least_change_taken_as_resolved": "12%"}, "Young's modulus": {"bar": "missed, with an error in a change of 21% (23% among films), against a bar of 11% and 64% for predicting no change", "least_change_taken_as_resolved": "26%"}, "refractive index": {"bar": "missed, with an error in a change of 4.1% among films, against a bar of 3.5% and 19% for predicting no change", "least_change_taken_as_resolved": "7%"}, "dielectric constant κ": {"bar": "missed, with an error in a change of 37% (45% among films), against a bar of 15% and 90% for predicting no change", "least_change_taken_as_resolved": "57%"}, "Tauc gap": {"bar": "missed, with an error in a change of 23%, against a bar of 9% and 39% for predicting no change", "least_change_taken_as_resolved": "26%"}, "mean bond length": {"bar": "missed, with an error in a change of 2.7% among films, against a bar of 2% and 22% for predicting no change", "least_change_taken_as_resolved": "4%"}, "mean coordination number": {"bar": "missed, with an error in a change of 13% (15% among films), against a bar of 10% and 69% for predicting no change", "least_change_taken_as_resolved": "17%"}}}, "atoms_in_the_cell": {"Hf": 24, "O": 66, "Si": 9}, "density_g_per_cm3": 7.787, "youngs_modulus_gpa": 119.531, "mean_coordination": 5.879, "mean_bond_length_angstrom": 2.032, "formation_energy_ev_per_atom": -3.502, "static_dielectric_constant": 15.025, "refractive_index": 1.967, "tauc_gap_ev": 5.642, "bulk_modulus_gpa": 104.308, "shear_modulus_gpa": 45.657, "electronic_dielectric_constant": 3.771, "hse06_gap_between_levels_at_gamma_ev": 5.577, "failures": [], "structure_from_the_learned_potential": {"cubic_cell_side_angstrom": 10.724, "positions_angstrom": {"Hf": [[5.683, 4.227, 5.453], [8.89, 0.697, 1.492], [6.346, 5.191, 8.343], [9.296, 3.117, 9.432], [2.314, 1.765, 1.57], [2.709, 6.909, 0.536], [2.808, 1.698, 5.61], [10.508, 0.491, 7.661], [4.325, 9.619, 1.024], [7.632, 1.799, 6.189], [0.013, 3.153, 4.845], [4.543, 6.938, 3.13], [2.313, 1.923, 8.951], [10.471, 6.027, 10.533], [5.565, 1.275, 3.072], [7.172, 7.018, 0.495], [8.004, 6.731, 5.026], [4.849, 3.862, 0.684], [2.745, 9.563, 3.959], [2.767, 4.363, 3.545], [3.076, 5.35, 8.173], [10.142, 8.306, 2.407], [7.814, 4.268, 2.259], [0.928, 6.905, 4.967]], "O": [[1.451, 3.73, 1.933], [3.051, 2.7, 10.659], [9.476, 9.933, 8.792], [5.295, 7.807, 1.019], [6.35, 5.28, 1.127], [6.311, 2.965, 2.0], [0.916, 4.908, 4.491], [0.78, 7.081, 1.26], [1.751, 2.515, 4.015], [2.69, 6.409, 4.035], [9.822, 10.216, 3.215], [9.741, 6.946, 3.789], [7.979, 8.643, 1.917], [7.487, 0.76, 2.82], [4.85, 5.119, 3.825], [4.37, 8.272, 4.791], [3.704, 3.431, 5.208], [5.639, 9.692, 2.885], [2.243, 3.592, 8.041], [0.802, 8.653, 9.81], [10.03, 5.168, 8.689], [0.326, 1.826, 9.279], [4.001, 0.433, 4.679], [0.975, 1.799, 6.51], [8.84, 5.796, 1.17], [8.928, 1.787, 7.824], [6.241, 2.331, 4.7], [7.575, 4.869, 4.156], [3.824, 6.968, 7.245], [3.28, 8.644, 10.121], [1.29, 0.165, 4.516], [8.924, 2.737, 0.897], [2.181, 8.523, 5.847], [3.904, 2.791, 2.392], [5.331, 0.66, 0.971], [5.69, 2.617, 10.033], [9.468, 1.474, 4.891], [6.545, 7.172, 3.344], [7.049, 3.491, 6.86], [1.754, 10.505, 8.309], [9.999, 4.023, 6.45], [9.981, 9.808, 0.729], [3.567, 5.522, 1.669], [2.438, 0.18, 10.686], [1.254, 5.951, 6.955], [6.733, 6.03, 6.422], [9.193, 7.657, 10.251], [6.364, 0.511, 6.896], [0.989, 8.493, 3.609], [4.738, 4.536, 7.25], [6.745, 6.849, 9.361], [3.217, 0.1, 2.351], [0.222, 1.593, 1.613], [3.163, 8.326, 2.192], [1.769, 5.995, 9.805], [7.687, 0.754, 10.548], [4.381, 9.474, 7.182], [7.721, 8.787, 4.669], [9.773, 3.618, 2.987], [3.819, 1.305, 7.499], [7.7, 4.165, 9.379], [10.091, 10.04, 6.06], [5.361, 0.065, 9.274], [4.479, 5.188, 9.734], [9.69, 6.612, 6.292], [10.638, 4.056, 0.111]], "Si": [[10.597, 3.237, 1.582], [10.368, 0.034, 4.654], [6.127, 1.105, 10.321], [10.437, 5.419, 7.137], [9.946, 9.073, 10.008], [5.0, 0.151, 7.659], [3.731, 8.251, 6.335], [6.974, 8.793, 3.237], [2.055, 9.678, 9.666]]}}, "structure_relaxed_by_dft": {"cubic_cell_side_angstrom": 10.605, "positions_angstrom": {"Hf": [[5.673, 4.227, 5.426], [8.716, 0.493, 1.667], [6.77, 5.127, 8.108], [8.977, 2.41, 9.569], [2.2, 1.738, 1.456], [2.741, 6.626, 0.372], [2.74, 1.763, 5.613], [10.333, 0.225, 7.518], [4.233, 9.495, 0.859], [7.564, 1.675, 5.966], [10.439, 3.434, 4.899], [4.598, 6.923, 2.993], [2.15, 1.803, 8.708], [10.269, 5.754, 10.408], [5.258, 1.233, 3.052], [7.11, 6.956, 0.664], [7.909, 6.86, 4.822], [4.677, 3.849, 0.733], [2.867, 9.469, 3.829], [2.686, 4.438, 3.587], [3.078, 5.257, 8.059], [10.161, 8.205, 2.17], [7.601, 4.157, 2.295], [0.938, 7.034, 4.89]], "O": [[1.354, 3.644, 1.95], [2.945, 2.61, 10.44], [9.253, 9.492, 8.586], [5.189, 7.688, 0.901], [6.138, 5.22, 1.232], [6.121, 2.838, 1.996], [0.797, 5.084, 4.373], [0.791, 6.79, 1.225], [1.553, 2.737, 4.29], [2.716, 6.449, 4.034], [9.762, 10.112, 3.153], [9.56, 7.039, 3.563], [7.861, 8.954, 1.777], [7.225, 0.366, 3.079], [4.876, 5.164, 3.84], [4.455, 8.189, 4.699], [3.693, 3.51, 5.233], [5.309, 9.539, 2.809], [2.357, 3.469, 7.746], [0.764, 8.417, 9.736], [9.688, 6.05, 8.543], [0.216, 1.528, 9.261], [3.995, 0.528, 4.646], [1.05, 1.576, 6.721], [8.622, 5.541, 1.173], [8.767, 1.506, 7.658], [6.139, 2.341, 4.602], [7.5, 4.893, 4.142], [3.88, 6.73, 6.972], [3.26, 8.386, 9.851], [1.416, 0.288, 4.389], [8.664, 2.538, 1.187], [2.265, 8.54, 5.732], [3.722, 2.757, 2.404], [5.381, 0.608, 0.959], [5.641, 2.681, 9.911], [9.483, 1.487, 4.855], [6.637, 7.299, 3.07], [7.241, 3.46, 6.605], [1.692, 10.209, 8.161], [10.05, 4.177, 6.689], [9.954, 9.875, 0.596], [3.467, 5.4, 1.789], [2.441, 0.017, 10.534], [1.312, 6.096, 6.903], [6.815, 6.071, 6.324], [9.132, 7.603, 0.033], [6.274, 0.486, 6.79], [1.061, 8.513, 3.448], [4.989, 4.461, 7.448], [6.789, 6.615, 9.398], [3.246, 0.199, 2.269], [0.146, 1.506, 1.716], [3.116, 8.231, 2.048], [1.603, 5.73, 9.603], [7.66, 0.872, 10.29], [4.422, 9.236, 7.164], [7.506, 8.87, 4.663], [9.594, 3.669, 3.032], [3.755, 1.186, 7.439], [8.042, 3.995, 9.152], [10.114, 9.781, 5.828], [5.307, 0.034, 9.201], [4.041, 5.308, 9.906], [9.663, 6.712, 6.0], [10.355, 3.745, 0.071]], "Si": [[10.371, 3.14, 1.654], [10.4, 0.084, 4.532], [6.042, 1.155, 10.18], [10.336, 5.713, 7.125], [9.809, 8.888, 9.914], [4.956, 0.074, 7.578], [3.785, 8.1, 6.206], [6.9, 9.138, 3.171], [2.023, 9.405, 9.502]]}}, "run_times": ["melt and quench on the learned potential PET-MAD-S 1.6, 6 runs (99 to 102 atoms): 7,144 to 7,754 s each on 4 vCPUs (AMD EPYC).", "r²SCAN+rVV10 relaxation in VASP, 6 runs (99 to 102 atoms): 292 to 1,944 s each on 16 vCPUs (AMD EPYC, Intel Xeon).", "r²SCAN response to a field in VASP, 4 runs (99 to 102 atoms): 719 to 2,173 s each on 16 vCPUs (AMD EPYC, Intel Xeon).", "r²SCAN+rVV10 force constants in VASP, 4 runs (99 to 102 atoms): 537 to 829 s each on 16 vCPUs (AMD EPYC, Intel Xeon).", "r²SCAN+rVV10 elastic constants in VASP, 6 runs (99 to 102 atoms): 877 to 1,887 s each on 16 vCPUs (AMD EPYC, Intel Xeon).", "HSE06 levels in VASP, 4 runs (99 to 102 atoms): 152 to 335 s each on 16 vCPUs (AMD EPYC, Intel Xeon).", "r²SCAN optical spectrum in VASP, 4 runs (99 to 102 atoms): 516 to 755 s each on 16 vCPUs (AMD EPYC, Intel Xeon).", "r²SCAN response to a field in VASP (again, by damped steps, as the Born charges had missed their sum rule) (102 atoms): 1,377 s on 16 vCPUs (Intel Xeon)."]}